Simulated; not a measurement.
{"series": "Wet etching by NH₂OH, by its O, with 3 further water molecules: Si–NHSiH₃, with NH₂ or F on the centre", "what_changes": "the number of F groups on the centre", "about": "These values are gathered from the members' own records, and the series may have further members that aren't given here. A pair of members is compared in the methods that have both. The methods disagree on it if two put it in opposite orders, each by more than any stated margin, and it's otherwise too close to tell if one is within that margin. Signs are counted likewise. A percentage is null where the mean size is within the margin. Agreement between methods doesn't show that they're right.", "quantities": [{"quantity": "the free-energy barrier at 25 °C, in kJ/mol, as the largest rise from the separate reactants, their complex or an intermediate", "methods_and_checks": ["Each cluster is a free molecule, whose name gives the bond that breaks after a dash, or as atoms 1 and 2 of its SMILES, and one step's rate isn't a film's etch rate. The functionals' values are def2-TZVPD single points by PySCF 2.15.1, in SMD water unless another continuum is named, on B3LYP-D4's structures, which a learned potential proposed, and with B3LYP-D4's vibrations. Any CCSD(T) is Psi4 1.11's DLPNO, with MP2's correction to the basis limit and ωB97M-V's solvation. The separate reactants are the cluster alone, and the etchant with its waters, each at 1 mol/L but for water, which is pure. Every method's barrier is along the path whose top is the lowest found by ωB97M-V, though it may start from a minimum beside that path, and every method's highest free energy is on that same path, which needn't be the lowest by the other methods. These calculations missed their check against measurements. ωB97M-V's barriers are 13 kJ/mol (17%) off on average for molecules in water, and order 49 of 53 clearly different pairs rightly, but its differences are about as far off as the measured ones are large. Against films' etch rates it's 27 kJ/mol (30%) off for Si, Ge and their compounds, and 44 (54%) too low for metals' oxides. It orders only 24 of 35 clear pairs of films rightly, and wrongly makes nitride faster than silica in dilute HF, and Ge slower than Si in H₂O₂."]}, {"quantity": "the path's highest free energy above the separate reactants at 25 °C, in kJ/mol", "methods_and_checks": ["Each cluster is a free molecule, whose name gives the bond that breaks after a dash, or as atoms 1 and 2 of its SMILES, and one step's rate isn't a film's etch rate. The functionals' values are def2-TZVPD single points by PySCF 2.15.1, in SMD water unless another continuum is named, on B3LYP-D4's structures, which a learned potential proposed, and with B3LYP-D4's vibrations. Any CCSD(T) is Psi4 1.11's DLPNO, with MP2's correction to the basis limit and ωB97M-V's solvation. The separate reactants are the cluster alone, and the etchant with its waters, each at 1 mol/L but for water, which is pure. Every method's barrier is along the path whose top is the lowest found by ωB97M-V, though it may start from a minimum beside that path, and every method's highest free energy is on that same path, which needn't be the lowest by the other methods. These calculations missed their check against measurements. ωB97M-V's barriers are 13 kJ/mol (17%) off on average for molecules in water, and order 49 of 53 clearly different pairs rightly, but its differences are about as far off as the measured ones are large. Against films' etch rates it's 27 kJ/mol (30%) off for Si, Ge and their compounds, and 44 (54%) too low for metals' oxides. It orders only 24 of 35 clear pairs of films rightly, and wrongly makes nitride faster than silica in dilute HF, and Ge slower than Si in H₂O₂."], "members": [{"member": "Si(NH₂)₃–NHSiH₃", "ωB97M-V": 71.0, "PBE0-D3(BJ)": 63.6, "r²SCAN-D4": 57.5, "LC-ωPBE-D3(BJ)": 66.6, "ωB97M-V in C-PCM": 88.1}, {"member": "Si(NH₂)₂F–NHSiH₃", "ωB97M-V": 41.8, "PBE0-D3(BJ)": 41.5, "r²SCAN-D4": 38.2, "LC-ωPBE-D3(BJ)": 44.0, "ωB97M-V in C-PCM": 47.7}, {"member": "SiF₃–NHSiH₃", "ωB97M-V": 26.8, "PBE0-D3(BJ)": 26.3, "r²SCAN-D4": 23.2, "LC-ωPBE-D3(BJ)": 27.0, "CCSD(T)": 39.2, "ωB97M-V in C-PCM": 38.7}], "agreement": {"margin": 4.0, "all methods": {"on_each_member's_sign": {"agree": 3, "disagree": 0}, "on_each_pair's_order": {"agree": 3, "disagree": 0}}, "PBE0-D3(BJ) against ωB97M-V": {"on_each_member's_sign": {"agree": 3, "disagree": 0}, "on_each_pair's_order": {"agree": 3, "disagree": 0}, "mean_difference": -2.73, "mean_absolute_difference_as_percent_of_the_mean_size": 5.9, "mean_absolute_difference_in_changes_between_members_as_percent_of_their_mean_size": 16.1}, "r²SCAN-D4 against ωB97M-V": {"on_each_member's_sign": {"agree": 3, "disagree": 0}, "on_each_pair's_order": {"agree": 3, "disagree": 0}, "mean_difference": -6.9, "mean_absolute_difference_as_percent_of_the_mean_size": 14.8, "mean_absolute_difference_in_changes_between_members_as_percent_of_their_mean_size": 22.4}, "LC-ωPBE-D3(BJ) against ωB97M-V": {"on_each_member's_sign": {"agree": 3, "disagree": 0}, "on_each_pair's_order": {"agree": 3, "disagree": 0}, "mean_difference": -0.667, "mean_absolute_difference_as_percent_of_the_mean_size": 4.9, "mean_absolute_difference_in_changes_between_members_as_percent_of_their_mean_size": 14.9}, "ωB97M-V in C-PCM against ωB97M-V": {"on_each_member's_sign": {"agree": 3, "disagree": 0}, "on_each_pair's_order": {"agree": 3, "disagree": 0}, "mean_difference": 11.6, "mean_absolute_difference_as_percent_of_the_mean_size": 25.0, "mean_absolute_difference_in_changes_between_members_as_percent_of_their_mean_size": 25.3}}}, {"quantity": "the free energy of the whole reaction with the neutral reagent, between separate molecules with no explicit water at 25 °C, in kJ/mol", "methods_and_checks": ["Each cluster is a free molecule, whose name gives the bond that breaks after a dash, or as atoms 1 and 2 of its SMILES, and one step's rate isn't a film's etch rate. The functionals' values are def2-TZVPD single points by PySCF 2.15.1, in SMD water unless another continuum is named, on B3LYP-D4's structures, which a learned potential proposed, and with B3LYP-D4's vibrations. Any CCSD(T) is Psi4 1.11's DLPNO, with MP2's correction to the basis limit and ωB97M-V's solvation. The separate reactants are the cluster alone, and the etchant with its waters, each at 1 mol/L but for water, which is pure.", "Against eight measured equilibria, ωB97M-V's net reactions are 28 kJ/mol (109%) too favourable for the four in which HF replaces a borate's OH, and 6 (47%) off on average for the rest."], "members": [{"member": "Si(NH₂)₃–NHSiH₃", "ωB97M-V": -27.7, "PBE0-D3(BJ)": -22.9, "r²SCAN-D4": -29.2, "LC-ωPBE-D3(BJ)": -22.6, "CCSD(T)": -26.0, "ωB97M-V in C-PCM": -28.1}, {"member": "Si(NH₂)₂F–NHSiH₃", "ωB97M-V": -25.5, "PBE0-D3(BJ)": -20.6, "r²SCAN-D4": -27.9, "LC-ωPBE-D3(BJ)": -20.2, "CCSD(T)": -24.9, "ωB97M-V in C-PCM": -26.7}, {"member": "SiF₃–NHSiH₃", "ωB97M-V": -12.3, "PBE0-D3(BJ)": -8.4, "r²SCAN-D4": -16.9, "LC-ωPBE-D3(BJ)": -5.6, "CCSD(T)": -13.8, "ωB97M-V in C-PCM": -15.4}], "agreement": {"margin": 4.0, "all methods": {"on_each_member's_sign": {"agree": 3, "disagree": 0}, "on_each_pair's_order": {"agree": 2, "disagree": 0, "too_close_to_tell": 1}}, "PBE0-D3(BJ) against ωB97M-V": {"on_each_member's_sign": {"agree": 3, "disagree": 0}, "on_each_pair's_order": {"agree": 2, "disagree": 0, "too_close_to_tell": 1}, "mean_difference": 4.53, "mean_absolute_difference_as_percent_of_the_mean_size": 20.8, "mean_absolute_difference_in_changes_between_members_as_percent_of_their_mean_size": 6.5}, "r²SCAN-D4 against ωB97M-V": {"on_each_member's_sign": {"agree": 3, "disagree": 0}, "on_each_pair's_order": {"agree": 2, "disagree": 0, "too_close_to_tell": 1}, "mean_difference": -2.83, "mean_absolute_difference_as_percent_of_the_mean_size": 13.0, "mean_absolute_difference_in_changes_between_members_as_percent_of_their_mean_size": 20.1}, "LC-ωPBE-D3(BJ) against ωB97M-V": {"on_each_member's_sign": {"agree": 3, "disagree": 0}, "on_each_pair's_order": {"agree": 2, "disagree": 0, "too_close_to_tell": 1}, "mean_difference": 5.7, "mean_absolute_difference_as_percent_of_the_mean_size": 26.1, "mean_absolute_difference_in_changes_between_members_as_percent_of_their_mean_size": 10.4}, "CCSD(T) against ωB97M-V": {"on_each_member's_sign": {"agree": 3, "disagree": 0}, "on_each_pair's_order": {"agree": 2, "disagree": 0, "too_close_to_tell": 1}, "mean_difference": 0.267, "mean_absolute_difference_as_percent_of_the_mean_size": 5.8, "mean_absolute_difference_in_changes_between_members_as_percent_of_their_mean_size": 20.8}, "ωB97M-V in C-PCM against ωB97M-V": {"on_each_member's_sign": {"agree": 3, "disagree": 0}, "on_each_pair's_order": {"agree": 2, "disagree": 0, "too_close_to_tell": 1}, "mean_difference": -1.57, "mean_absolute_difference_as_percent_of_the_mean_size": 7.2, "mean_absolute_difference_in_changes_between_members_as_percent_of_their_mean_size": 17.5}}}]}